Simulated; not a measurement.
{"formula": "ZrRu6Al5", "space_group": "Immm", "property": "plasma frequency and Fermi velocity", "method": {"name": "r²SCAN", "program": "The DFT code and BoltzTraP2 26.3.1", "known_error": "In our tests on 28 metals, its plasma frequencies missed the measured ones by 13% in the median and were mostly too high, most of all in the magnets Fe and FeSn, at 1.7 and 2.6 times the measured."}, "notes": ["BoltzTraP2 interpolated the bands from 1331 irreducible k-points. The sums over the Fermi surface are at 300 K, without spin–orbit coupling. The plasma frequency is Drude's, unscreened. All electrons are taken to have one mean free path λ, which isn't calculated. Correlations that make electrons heavier are left out."], "structure": {"cell": {"a": 4.296, "b": 6.075, "c": 12.846}, "sites": [["Zr", "2a", 0, 0, 0], ["Ru", "4h", 0, 0.2362, 0.5], ["Ru", "8l", 0, 0.2569, 0.171], ["Al", "2d", 0.5, 0, 0.5], ["Al", "4i", 0, 0, 0.3311], ["Al", "4j", 0.5, 0, 0.165]], "relaxed_in": "r²SCAN", "starting_structure": "a calculated one from the Alexandria database"}, "values": {"plasma_frequency_eV": 4.31, "rms_fermi_velocity_1e5_m_per_s": 3.5, "resistivity_times_mean_free_path_1e-16_ohm_m2": 10.5, "lowest_plasma_frequency_eV": 3.8, "highest_plasma_frequency_eV": 4.66, "resistivity_times_mean_free_path_along_best_axis_1e-16_ohm_m2": 9.67, "resistivity_times_mean_free_path_along_worst_axis_1e-16_ohm_m2": 12.5}, "ground_state": {"method": "r²SCAN", "program": "dft", "energy_above_hull_meV_per_atom": 4, "magnetic_order": "none"}, "notes_on_the_results": {"notes": ["The plasma frequency is 4.66 eV along a, 4.41 along b and 3.80 along c, with a root mean square of 4.31. On their own k-mesh, these sums have 0.81 states per eV and atom at the Fermi level.", "The resistivity times λ is 9.67 × 10⁻¹⁶ Ω m² along a, 9.67 along b and 12.5 along c, with a harmonic mean of 10.5."]}, "run_times": {"this_property": ["r²SCAN single point with band energies, 8 runs (12 atoms, 243 k-points): from 9 s (bands at 93 k-points) to 18 s (bands at 665 k-points) on 16 vCPUs (AMD EPYC), summing to 1.8 min.", "BoltzTraP2, band interpolation and Boltzmann transport, 4 runs (12 atoms): from 5 s (8 bands, 93 irreducible k-points) to 12 s (9 bands, 1,331 irreducible k-points) on 4 vCPUs (Intel Xeon), summing to 29 s.", "Together these used 31 vCPU-minutes."]}}